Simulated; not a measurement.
{"formula": "ScHfGaGe3", "space_group": "Amm2", "property": "Bader charges", "method": {"name": "r²SCAN, with Bader's analysis of the density", "program": "our DFT code", "known_error": "In our tests on over 100 crystals, our DFT code's and VASP's mean charges of an element differed by 0.01 e in the median, and by about 0.3 e at most, in perchlorates, where our DFT code's match a calculation with all the electrons."}, "notes": ["Sites are numbered by element in the order of the structure's list, and are given only where an element's atoms differ by 0.05 e or more.", "A Bader charge is not an oxidation state: in a salt it's usually smaller, and in an alloy it also counts how the atoms share the space.", "Our own script averages the atoms' charges, and gives any maximum of the density on a bond between two like atoms of a non-metal or metalloid to those atoms.", "Electrons between the atoms, as in an electride, count as an atom's unless the density has a maximum there.", "The values leave out spin–orbit coupling."], "structure": {"cell": {"a": 3.775, "b": 3.836, "c": 14.852}, "sites": [["Sc", "2a", 0, 0, 0], ["Hf", "2b", 0.5, 0, 0.2001], ["Ga", "2a", 0, 0, 0.3497], ["Ge", "2a", 0, 0, 0.6617], ["Ge", "2b", 0.5, 0, 0.5396], ["Ge", "2b", 0.5, 0, 0.8488]], "relaxed_in": "r²SCAN", "starting_structure": "a calculated one, made by putting other elements into a structure from the Materials Project or the Crystallography Open Database and relaxing it with the learned potential PET-OMat"}, "values": {"mean_charges_e": {"Sc": 1.48, "Hf": 1.46, "Ga": -0.24, "Ge": -0.9}, "charges_of_unlike_sites_e": {"Ge1": -0.99, "Ge2": -0.97, "Ge3": -0.74}, "mean_basin_volumes_Å3": {"Sc": 11.1, "Hf": 14.7, "Ga": 17.9, "Ge": 21.3}}, "ground_state": {"method": "r²SCAN", "program": "our DFT code", "energy_above_hull_meV_per_atom": 25, "magnetic_order": "none"}, "run_times": {"this_property": ["Our DFT code, r²SCAN single point with Bader charges (6 atoms, 800 k-points): 41 s on 4 vCPUs (AMD EPYC)."]}}